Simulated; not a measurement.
{"formula": "Nb2(PO4)3", "space_group": "C2/c", "property": "vacancy", "of": {"defect": "O vacancy", "site": ["O", "8f", 0.0653, 0.4318, 0.9176], "charge": 0}, "method": {"name": "r²SCAN supercell, relaxed in a fixed cell", "program": "dft", "known_error": "In 25 pure metals the vacancy's energy was 0.3 eV from the measured one on average and up to 1.1 eV off, and O's in twelve oxides 0.8 eV and up to 1.9; no alloy or metallic compound was checked, and of magnetic compounds only two oxides, whose O vacancies were 0.3 and 0.9 eV too high."}, "notes": ["It is in a ferromagnetic supercell of 102 atoms that repeats every 9.0 Å.", "In the compound the chemical potential of O is at most its element's, and wherever it is lower, the vacancy costs less by as much.", "An element's sites are numbered in the order in which the structure lists them.", "The remaining notes are on the crystal's structure and ground state.", "Without a U, r²SCAN can turn an insulating oxide or halide with moments into a metal.", "r²SCAN can give a metal moments that are too large, or that the real one lacks, and can choose the wrong order."], "caution": "The crystal's structure or ground state is in some doubt; see the notes after the results.", "structure": {"cell": {"a": 15.166, "b": 8.751, "c": 8.925, "beta": 123.86}, "sites": [["Nb", "8f", 0.1073, 0.2491, 0.0757], ["P", "4e", 0, 0.4673, 0.25], ["P", "8f", 0.1404, 0.1114, 0.7449], ["O", "8f", 0.0465, 0.1822, 0.5738], ["O", "8f", 0.0653, 0.4318, 0.9176], ["O", "8f", 0.0768, 0.3682, 0.2331], ["O", "8f", 0.133, 0.138, 0.9064], ["O", "8f", 0.1421, 0.0625, 0.2191], ["O", "8f", 0.2429, 0.1789, 0.7789]], "relaxed_in": "r²SCAN", "starting_structure": "a measured one from the Crystallography Open Database"}, "values": {"formation_energy_with_its_atom_put_in_its_element_eV": 4.52, "the_same_with_no_atom_moved_eV": 5.45, "element_as": "O₂ molecules", "change_of_net_moment_muB": 0.0}, "ground_state": {"method": "r²SCAN", "program": "dft", "energy_above_hull_meV_per_atom": 0, "magnetic_order": "ferromagnetic", "kind_of_order_is_decided_in_this_method": false}, "notes_on_the_results": {"notes": ["Of the sites that DFT relaxed, the cheapest is O2.", "Relaxing moves the nearest atom, P, by 0.41 Å inwards. The distances that shorten by 0.4 Å or more, to under 3.6 Å, are 1 Nb–P from 3.46 to 2.84 Å, 1 Nb–O from 3.99 to 3.59 Å, 1 O–P from 3.85 to 3.27 Å, 1 O–P from 4.05 to 3.40 Å, 1 O–O from 4.15 to 3.44 Å and 1 O–O from 3.97 to 3.54 Å.", "A learned potential (PET-OMat) gave DFT its first guesses, and found no other low minimum by pushing the atoms around this vacancy. From the undistorted crystal, DFT reached the same energy. Also relaxed: O4, 0.02 eV higher (its largest move is P's 0.43 Å and its shortest new contact is Nb–P at 2.94 Å); O1, 0.02 eV higher (its largest move is P's 0.39 Å and its shortest new contact is Nb–P at 2.90 Å); O3, 0.12 eV higher (its largest move is P's 0.32 Å and its shortest new contact is Nb–P at 2.90 Å); O5, 0.13 eV higher; O6, 0.16 eV higher. Part of that comparison is only on the relaxation's coarser k-points.", "The remaining notes are on the crystal's structure and ground state.", "The crystal's relaxation began in space group R-3c with 34 atoms in the primitive cell, and didn't keep that symmetry.", "The magnetic order is undecided, since the lowest states are too close to rank with confidence.", "The ground state's Fermi level lies about 0.2 eV above a gap of about 3.4 eV, with 2 electrons between them for every 34 atoms."]}, "run_times": {"this_property": ["The learned potential PET-OMat, relaxations of a supercell with a vacancy (101 atoms, 6 defect positions): 5.0 min on 16 vCPUs (AMD EPYC).", "r²SCAN relaxation in a fixed cell, 12 runs (12 k-points, spin-polarised): from 3.2 min (101 atoms, 8 steps) to 7.1 min (101 atoms, 14 steps) on 16 vCPUs (AMD EPYC), summing to 59 min.", "r²SCAN single point, 14 runs (spin-polarised): from 16 s (34 atoms, 36 k-points) to 19 min (101 atoms, 112 k-points) on 16 vCPUs (AMD EPYC), summing to 88 min.", "r²SCAN single point (101 atoms, 112 k-points, spin-polarised): 10 min on 32 vCPUs (AMD EPYC).", "Together these used 46 vCPU-hours.", "Its runs, timed or not, include those on the perfect crystal, but not any shared ones behind its element's energy."]}}